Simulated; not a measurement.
{"material": "amorphous SiO₂/largely crystalline HfO₂ with an oxide layer of 75% Mg and 25% Ta", "family": "dipole layers between amorphous silica and largely crystalline hafnia", "design": {"dopant": "Mg", "codopant": "Ta", "share": 25}, "added_cations_1e14_per_cm2": {"Mg": 5.44, "Ta": 1.81}, "method": "Learned potentials made this structure. NEP89 quenched the two films, and PET-MAD relaxed them, and then, with every mass set to 25 u, melted the middle of the stack at 5000 K, held it at 3200 K for 4.5 ps, cooled it to 1400 K in 9 ps and then to 100 K, and relaxed it. r²SCAN at 500 eV (PAW, Γ point, dipole correction) then relaxed it for up to 12 steps, towards 0.12 eV/Å. Atoms tagged 0 stayed where the potentials put them, and those tagged 2 moved as one body. The undoped stacks' and crystalline oxides' values were calculated beforehand in the DFT code, with the same PAW files. A threshold shift is the vacuum step of a blank, which is the same stack with a layer of HfO₂, less this stack's.", "check_against_measurements": "This method missed its check: for six elements, differences between mean shifts were 0.32 V off, where 0.25 was allowed and predicting no change gives 0.44. That supports a large change's direction, and not its size. The other quantities are unchecked.", "limits": "There is no silicon channel, gate metal or fixed charge, and the layer was put at the interface by hand. The potentials have no explicit long-range electrostatics. PET-MAD's energies favour large dipoles more than r²SCAN's do, so it probably exaggerates differences between layers. The slab's free faces can set its gap. The melt's height is fixed by an assumed volume for each oxide, which the added thickness mostly repeats.", "note": "This is one small glass. Its step scatters from glass to glass by 0.6 to 1.2 V, depending on the layer, so only the mean of many is a prediction. A state's shares are as the DFT code divides it among the atoms, and another division would give other shares.", "zero_of_the_shifts": "The blank only adds HfO₂ to HfO₂, which should shift nothing, yet its vacuum step lies 0.26 ± 0.05 V from that of the stack with no layer, for an unknown cause. So the zero of these shifts is unsure by about that much, and those from the blank were mostly more negative than the measured ones.", "threshold_shift_of_all_cells_V": {"mean": -0.267, "standard_error": 0.081, "cells": 128, "mean_from_the_stack_with_no_layer": -0.003}, "r2SCAN": {"vacuum_step_hafnia_less_silica_eV": -1.718, "slab_gap_eV": 3.764, "highest_filled_state_shares": {"Si": 0.04, "O": 0.94, "Hf": 0.0, "Mg": 0.01, "Ta": 0.0}, "lowest_empty_state_shares": {"Si": 0.01, "O": 0.33, "Hf": 0.14, "Mg": 0.0, "Ta": 0.52}, "threshold_shift_V": 1.097, "largest_force_left_eV_per_angstrom": 0.036, "dopants": {"Mg": {"effective_coordination_number": 4.38, "oxygen_bond_angstrom": 2.027, "share_of_its_oxygens_on_Si": 0.48, "share_of_its_oxygens_on_Hf": 0.65}, "Ta": {"effective_coordination_number": 5.36, "oxygen_bond_angstrom": 1.956, "share_of_its_oxygens_on_Si": 0.25, "share_of_its_oxygens_on_Hf": 0.83}}, "Si_O_Si_bridges": 40, "oxygens_on_one_Si": 18, "O_O_bonds": 0}, "structure_from_the_learned_potentials": {"cell_angstrom": [10.5, 10.5, 29.0], "elements": "Si O O Si Si O O O O Si O O O Si O Si O Si O O O O Si O Si Si Si Si O O Si O O O Si Si Si Si O O O O Si O O O Si O O O O O O O O Si O O O O O O O O O Si O Si O Si O Si O O O Hf O O Hf O Hf Hf Hf O O Hf Hf O Hf O O O Hf O Hf O O O O O Hf Hf O O Hf O Hf O O O O O O Hf Hf O O Hf O O O O O Hf O Hf O O O Hf O Hf O O O Hf Hf O O Hf O O O O O Mg Mg O Mg O O Ta O Mg O O O O O Mg Mg Ta O", "tags": "0111101011101010110111000111001100110100100001010011111111011110001000012122112121212112222112111121222122111121111221221211222222122112121121211111111111111111111", "positions_angstrom": [[6.169, 8.598, 8.806], [7.501, 2.131, 11.327], [9.689, 3.06, 10.224], [8.104, 0.604, 11.469], [0.194, 6.276, 13.145], [3.147, 6.063, 7.047], [6.364, 5.944, 12.353], [7.966, 6.501, 6.304], [5.229, 8.164, 10.093], [8.295, 0.055, 14.369], [9.515, 8.153, 16.638], [3.481, 0.656, 8.467], [5.531, 8.476, 16.368], [1.668, 5.991, 7.737], [9.053, 6.452, 13.006], [1.436, 3.488, 6.438], [3.98, 6.206, 11.329], [2.644, 1.584, 13.926], [7.749, 8.847, 8.998], [0.216, 3.446, 17.686], [4.892, 1.298, 10.487], [0.868, 6.434, 11.68], [9.06, 3.06, 6.784], [9.16, 4.525, 7.428], [2.323, 1.757, 8.654], [8.367, 3.466, 11.108], [4.25, 7.491, 16.61], [1.247, 7.461, 10.473], [2.502, 4.258, 5.425], [5.231, 5.897, 5.647], [8.85, 7.872, 9.724], [7.844, 4.85, 10.412], [0.892, 1.212, 9.176], [1.892, 6.64, 9.217], [7.93, 5.797, 11.796], [3.786, 7.4, 19.757], [6.396, 6.218, 6.791], [4.083, 7.83, 11.203], [6.425, 4.864, 7.728], [9.197, 1.808, 7.817], [7.606, 9.049, 14.311], [5.918, 7.503, 7.647], [6.14, 3.351, 7.151], [2.119, 2.193, 7.102], [5.834, 2.175, 8.221], [2.89, 2.789, 9.818], [3.899, 4.96, 6.074], [0.789, 7.389, 14.183], [10.445, 3.09, 5.843], [4.702, 3.563, 6.402], [4.547, 8.414, 12.649], [2.978, 1.913, 12.354], [10.383, 8.329, 10.169], [0.398, 4.798, 13.794], [8.018, 7.301, 11.013], [3.886, 2.44, 11.087], [4.766, 3.737, 11.558], [9.139, 0.548, 10.195], [7.493, 2.953, 6.269], [3.091, 7.475, 15.515], [7.021, 9.98, 11.508], [2.534, 8.362, 10.966], [2.452, 10.499, 14.212], [9.209, 6.753, 8.635], [0.376, 6.528, 6.816], [5.028, 0.92, 8.885], [8.917, 0.513, 12.939], [9.854, 1.72, 9.299], [5.696, 10.062, 8.385], [9.309, 6.097, 7.186], [1.32, 4.409, 7.798], [4.869, 5.21, 12.247], [7.481, 10.198, 21.757], [9.344, 0.164, 15.607], [2.228, 2.462, 23.523], [5.732, 3.834, 22.048], [9.799, 5.519, 16.065], [8.847, 3.208, 15.42], [3.983, 6.417, 23.15], [0.722, 6.121, 17.969], [2.231, 3.832, 22.05], [5.717, 10.098, 18.268], [9.231, 9.084, 22.05], [5.699, 1.144, 19.618], [5.734, 5.272, 23.574], [7.496, 2.263, 19.465], [0.761, 7.249, 16.252], [7.48, 7.672, 21.566], [0.483, 6.419, 23.15], [0.478, 7.671, 21.566], [9.231, 7.714, 23.524], [2.773, 8.859, 19.977], [4.033, 4.231, 15.466], [5.733, 0.022, 23.573], [9.319, 5.073, 18.134], [4.06, 3.613, 17.986], [8.872, 8.99, 19.924], [7.16, 6.224, 15.1], [2.228, 7.712, 23.526], [0.649, 0.657, 17.734], [2.23, 9.083, 22.052], [7.483, 6.419, 23.15], [3.976, 7.671, 21.567], [1.198, 2.096, 14.639], [0.481, 1.17, 23.148], [0.481, 10.197, 21.76], [0.43, 2.209, 19.324], [4.634, 5.91, 16.823], [2.134, 3.459, 19.828], [7.485, 8.996, 17.883], [0.477, 2.42, 21.564], [2.144, 0.951, 19.622], [7.052, 1.127, 17.545], [0.454, 3.78, 15.536], [9.472, 9.79, 18.146], [9.231, 0.022, 23.574], [3.975, 2.42, 21.564], [5.776, 4.891, 18.245], [0.483, 4.948, 21.761], [2.232, 0.021, 23.574], [2.627, 6.284, 19.669], [5.729, 2.464, 23.519], [3.732, 8.113, 18.069], [7.484, 7.56, 19.494], [2.234, 5.271, 23.575], [3.982, 1.17, 23.148], [9.228, 2.464, 23.52], [3.982, 4.947, 21.76], [5.729, 7.713, 23.522], [9.232, 3.834, 22.048], [9.27, 3.584, 19.875], [7.482, 1.17, 23.147], [3.981, 10.196, 21.76], [5.85, 3.698, 19.904], [3.871, 0.389, 17.92], [5.731, 9.084, 22.049], [3.848, 2.149, 19.427], [7.477, 2.423, 21.563], [5.276, 6.506, 19.474], [7.512, 7.815, 15.98], [9.232, 5.272, 23.574], [9.138, 1.059, 19.262], [7.482, 4.949, 21.758], [5.784, 8.942, 19.886], [3.731, 2.399, 14.813], [0.827, 0.273, 15.562], [2.274, 4.812, 18.31], [7.606, 3.637, 17.916], [6.605, 8.461, 12.525], [5.944, 3.632, 15.999], [0.577, 8.822, 18.863], [7.312, 2.403, 16.109], [1.601, 9.176, 16.58], [0.663, 7.006, 19.744], [8.384, 4.22, 12.58], [2.172, 4.635, 16.142], [7.399, 6.218, 17.857], [7.063, 1.118, 14.763], [9.191, 6.365, 19.631], [8.514, 5.032, 14.451], [2.995, 8.65, 13.924], [2.155, 9.851, 18.349], [4.288, 5.103, 13.753]]}, "structure_after_r2SCAN": {"cell_angstrom": [10.5, 10.5, 29.0], "elements": "Si O O Si Si O O O O Si O O O Si O Si O Si O O O O Si O Si Si Si Si O O Si O O O Si Si Si Si O O O O Si O O O Si O O O O O O O O Si O O O O O O O O O Si O Si O Si O Si O O O Hf O O Hf O Hf Hf Hf O O Hf Hf O Hf O O O Hf O Hf O O O O O Hf Hf O O Hf O Hf O O O O O O Hf Hf O O Hf O O O O O Hf O Hf O O O Hf O Hf O O O Hf Hf O O Hf O O O O O Mg Mg O Mg O O Ta O Mg O O O O O Mg Mg Ta O", "tags": "0111101011101010110111000111001100110100100001010011111111011110001000012122112121212112222112111121222122111121111221221211222222122112121121211111111111111111111", "positions_angstrom": [[6.169, 8.598, 8.806], [7.523, 2.149, 11.293], [9.723, 3.054, 10.223], [8.118, 0.617, 11.409], [0.308, 6.268, 13.016], [3.147, 6.063, 7.047], [6.412, 5.996, 12.259], [7.966, 6.501, 6.304], [5.261, 8.15, 10.088], [8.449, 0.009, 14.213], [9.777, 8.133, 16.449], [3.481, 0.656, 8.467], [5.775, 8.425, 16.14], [1.668, 5.991, 7.737], [9.171, 6.426, 12.93], [1.436, 3.488, 6.438], [3.983, 6.218, 11.298], [2.795, 1.569, 13.79], [7.749, 8.847, 8.998], [0.451, 3.438, 17.453], [4.92, 1.302, 10.472], [0.902, 6.438, 11.544], [9.06, 3.06, 6.784], [9.16, 4.525, 7.428], [2.323, 1.757, 8.654], [8.393, 3.48, 11.074], [4.485, 7.458, 16.371], [1.268, 7.524, 10.412], [2.502, 4.258, 5.425], [5.231, 5.897, 5.647], [8.881, 7.904, 9.694], [7.909, 4.873, 10.37], [0.892, 1.212, 9.176], [1.892, 6.64, 9.217], [7.993, 5.816, 11.75], [4.068, 7.436, 19.497], [6.396, 6.218, 6.791], [4.1, 7.834, 11.174], [6.425, 4.864, 7.728], [9.197, 1.808, 7.817], [7.814, 8.995, 14.139], [5.918, 7.503, 7.647], [6.14, 3.351, 7.151], [2.119, 2.193, 7.102], [5.834, 2.175, 8.221], [2.935, 2.828, 9.747], [3.899, 4.96, 6.074], [0.962, 7.389, 14.014], [10.445, 3.09, 5.843], [4.702, 3.563, 6.402], [4.601, 8.405, 12.602], [3.058, 2.034, 12.264], [10.413, 8.394, 10.106], [0.578, 4.787, 13.608], [8.084, 7.338, 11.006], [3.958, 2.508, 10.993], [4.885, 3.791, 11.383], [9.115, 0.531, 10.123], [7.493, 2.953, 6.269], [3.277, 7.423, 15.331], [7.014, 10.021, 11.497], [2.563, 8.399, 10.934], [2.56, 10.486, 13.988], [9.209, 6.753, 8.635], [0.376, 6.528, 6.816], [5.028, 0.92, 8.885], [9.055, 0.504, 12.798], [9.854, 1.72, 9.299], [5.696, 10.062, 8.385], [9.309, 6.097, 7.186], [1.32, 4.409, 7.798], [4.943, 5.226, 12.143], [7.783, 10.237, 21.484], [9.5, 0.14, 15.458], [2.529, 2.501, 23.249], [6.033, 3.872, 21.774], [10.005, 5.512, 15.876], [9.106, 3.151, 15.194], [4.285, 6.456, 22.877], [0.996, 6.099, 17.759], [2.533, 3.871, 21.776], [5.996, 10.124, 18.015], [9.532, 9.123, 21.777], [5.972, 1.16, 19.38], [6.036, 5.311, 23.3], [7.778, 2.28, 19.205], [1.029, 7.24, 16.065], [7.782, 7.711, 21.292], [0.785, 6.458, 22.877], [0.78, 7.71, 21.292], [9.533, 7.752, 23.25], [3.063, 8.897, 19.718], [4.251, 4.116, 15.347], [6.035, 0.061, 23.3], [9.585, 5.078, 17.932], [4.369, 3.584, 17.695], [9.166, 9.022, 19.654], [7.307, 6.187, 14.95], [2.53, 7.751, 23.252], [0.92, 0.67, 17.466], [2.532, 9.122, 21.778], [7.785, 6.457, 22.876], [4.278, 7.71, 21.293], [1.361, 2.085, 14.488], [0.783, 1.208, 22.874], [0.783, 10.235, 21.486], [0.707, 2.219, 19.063], [4.849, 5.883, 16.625], [2.439, 3.477, 19.552], [7.742, 9.012, 17.635], [0.779, 2.459, 21.29], [2.42, 0.966, 19.347], [7.34, 1.136, 17.343], [0.679, 3.786, 15.34], [9.741, 9.807, 17.872], [9.533, 0.061, 23.3], [4.276, 2.459, 21.291], [6.068, 4.923, 17.997], [0.785, 4.987, 21.487], [2.534, 0.06, 23.301], [2.914, 6.31, 19.44], [6.03, 2.502, 23.246], [3.953, 8.11, 17.809], [7.778, 7.593, 19.242], [2.536, 5.309, 23.302], [4.283, 1.208, 22.875], [9.53, 2.502, 23.246], [4.283, 4.986, 21.487], [6.031, 7.752, 23.248], [9.533, 3.873, 21.774], [9.549, 3.616, 19.624], [7.784, 1.209, 22.873], [4.282, 10.235, 21.487], [6.139, 3.728, 19.638], [4.153, 0.392, 17.655], [6.032, 9.123, 21.776], [4.126, 2.144, 19.156], [7.778, 2.462, 21.29], [5.556, 6.541, 19.207], [7.758, 7.767, 15.791], [9.534, 5.311, 23.3], [9.428, 1.089, 19.016], [7.784, 4.988, 21.484], [6.052, 8.965, 19.624], [3.908, 2.281, 14.731], [0.988, 0.27, 15.339], [2.575, 4.848, 18.082], [7.879, 3.647, 17.654], [6.647, 8.433, 12.414], [6.224, 3.615, 15.712], [0.866, 8.825, 18.586], [7.566, 2.377, 15.874], [1.84, 9.196, 16.305], [0.951, 7.032, 19.493], [8.394, 4.227, 12.541], [2.395, 4.619, 15.954], [7.687, 6.232, 17.634], [7.208, 1.051, 14.594], [9.474, 6.399, 19.405], [8.666, 4.992, 14.354], [3.034, 8.631, 13.794], [2.426, 9.86, 18.071], [4.406, 5.018, 13.647]]}, "run_times": ["melt and quench of 2 cells with the learned potential PET-MAD, 64 runs (163 atoms): 2,509 to 5,820 s each on 4 vCPUs (AMD EPYC, Intel Xeon).", "r²SCAN relaxation, 128 runs (163 atoms): 96 to 949 s each on 16 vCPUs (AMD EPYC, Intel Xeon).", "HSE06 single point, 4 runs (163 atoms): 372 to 1,101 s each on 16 vCPUs (AMD EPYC, Intel Xeon)."]}